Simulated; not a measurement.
{"formula": "V2GaC", "space_group": "P6_3/mmc", "property": "lattice thermal conductivity", "of": {"temperature_K": 600}, "method": {"name": "the phonons' Boltzmann equation with three-phonon, four-phonon and isotope scattering but none by electrons, and wave-like tunnelling between branches, on forces from r²SCAN", "program": "The DFT code, phono3py 4.13 and FourPhonon 1.3, with our own scripts for the force constants", "known_error": "In our test on six metals, against the lattice's part in published calculations that have the electrons' scattering, three came within 15% and three were about 2 to 4 times too high, and four carbides and nitrides that we checked for their high values were 4 to 9 times too high."}, "notes": ["The crystal is taken as perfectly ordered, and any mixing of its elements on one kind of site, as in a solid solution, would usually lower the conductivity, and greatly if their masses differ widely.", "The conductivity is a mean over directions, for the perfect lattice as it is at 0 K, whether or not that survives to this temperature.", "The force constants were fitted to the forces in 78 randomly displaced supercells, without the long-range forces of Born charges, which need a gap.", "In r²SCAN the crystal has no gap, or one of under 0.1 eV. Heat that electrons carry, which is most of a good metal's, is left out, and so is their scattering of phonons. In our test, InAs, InSb and black phosphorus, whose calculated gaps are under 0.1 eV, came within 13% of their measured conductivities. Cu, TiC and θ-TaN came within 15% of the lattice's part in published calculations that have that scattering, but W was 4 times as high. Al was about 2 to 3.5 times as high as published even without it.", "The strongest bonds set the cubic forces' share, which says little of a loosely held atom.", "The carriers' medians are weighted by the heat that each mode carries, and that of the free path needn't be the product of the other two. These medians follow whichever modes still carry the heat, so more scattering can raise them.", "Branches are counted from the lowest at each wavevector.", "The phonons' mesh has 1,445 wavevectors, and a listed mode's share of the heat is that of all its equivalent wavevectors together. The modes nearest Γ also stand for the longer waves that the mesh misses, so their shares, and those of the lowest frequencies, depend on the mesh.", "Tunnelling between branches is in the conductivity, and is left out of the shares of the heat and of the medians. Tunnelling isn't calculated again for any figure in grains, with one isotope or without four-phonon scattering.", "The grains' walls are taken to scatter every phonon.", "The heat capacity and the diffusivity too are the vibrations' alone.", "The supercells' electrons are smeared by 0.2 eV, which weakens any anomaly that comes from the Fermi surface.", "Wavevectors q are in the reciprocal axes of the conventional cell."], "structure": {"cell": {"a": 2.917, "c": 12.777}, "sites": [["V", "4f", "1/3", "2/3", 0.586], ["Ga", "2c", "1/3", "2/3", 0.25], ["C", "2a", 0, 0, 0]], "relaxed_in": "r²SCAN", "starting_structure": "a calculated one from the Materials Project"}, "values": {"conductivity_W_per_m_K": 10, "conductivity_by_axis_W_per_m_K": {"a": 12, "b": 12, "c": 6.5}, "isotopically_pure_conductivity_W_per_m_K": 10, "conductivity_in_100_nm_grains_W_per_m_K": 8.0, "lattice_thermal_diffusivity_mm2_per_s": 3.2, "isochoric_heat_capacity_MJ_per_m3_K": 3.27, "heat_carriers": {"median_free_path_nm": 13, "median_speed_km_per_s": 3.1, "median_lifetime_ps": 4.2, "percent_of_heat_capacity_that_carries_half_the_heat": 4.0}, "frequency_below_which_heat_is_carried_cm-1": {"50%": 144, "90%": 268}, "percent_of_heat_by_frequency_cm-1": {"0 to 50": 13, "50 to 100": 24, "100 to 150": 15, "150 to 200": 17, "200 to 250": 15, "250 to 300": 13, "over 300": 3}, "percent_of_heat_by_branch": {"1": 14, "2": 11, "3": 14, "4": 6, "5": 8, "6": 4, "7 to 24": 43}, "modes_that_carry_the_most_heat": [{"branch": 3, "at": "q = (1/17, 0, 0)", "equivalent_wavevectors": 6, "frequency_cm-1": 55, "speed_km_per_s": 6.6, "lifetime_ps": 24, "percent_of_heat": 3.7}, {"branch": 3, "at": "q = (1/17, 0, 1/5)", "equivalent_wavevectors": 12, "frequency_cm-1": 69, "speed_km_per_s": 6.9, "lifetime_ps": 11, "percent_of_heat": 3.0}, {"branch": 1, "at": "q = (1/17, 0, 1/5)", "equivalent_wavevectors": 12, "frequency_cm-1": 39, "speed_km_per_s": 4.1, "lifetime_ps": 28, "percent_of_heat": 2.7}, {"branch": 3, "at": "q = (0, 0, 1/5)", "equivalent_wavevectors": 2, "frequency_cm-1": 37, "speed_km_per_s": 7.1, "lifetime_ps": 53, "percent_of_heat": 2.1}, {"branch": 2, "at": "q = (1/17, 0, 1/5)", "equivalent_wavevectors": 12, "frequency_cm-1": 43, "speed_km_per_s": 4.3, "lifetime_ps": 16, "percent_of_heat": 1.7}, {"branch": 1, "at": "q = (1/17, 0, 0)", "equivalent_wavevectors": 6, "frequency_cm-1": 35, "speed_km_per_s": 4.3, "lifetime_ps": 25, "percent_of_heat": 1.7}, {"branch": 1, "at": "q = (1/17, 0, 2/5)", "equivalent_wavevectors": 12, "frequency_cm-1": 53, "speed_km_per_s": 3.9, "lifetime_ps": 24, "percent_of_heat": 1.6}, {"branch": 2, "at": "q = (0, 0, 1/5)", "equivalent_wavevectors": 2, "frequency_cm-1": 25, "speed_km_per_s": 4.7, "lifetime_ps": 88, "percent_of_heat": 1.5}], "heat_capacity_weighted_anharmonic_linewidth_percent_of_frequency": 1.1, "cubic_forces_at_classical_thermal_displacements_percent_of_harmonic": 18, "four_phonon_percent_of_heat_carrying_phonons_scattering": 11, "tunnelling_percent_of_conductivity": 1}, "ground_state": {"method": "r²SCAN", "program": "dft", "energy_above_hull_meV_per_atom": 0, "magnetic_order": "none"}, "notes_on_the_results": {"notes": ["The conductivity would be 17% higher without four-phonon scattering, and 6% lower in the relaxation-time approximation.", "Our own correction for the longest sound waves, which phono3py's mesh samples poorly, gives 7% of the conductivity.", "A separate calculation of its harmonic spectrum, by frozen waves, found no imaginary mode at its own wavevectors."]}, "run_times": {"this_property": ["Drawing of randomly displaced supercells: 1 s on 4 vCPUs (Intel Xeon).", "r²SCAN single point, 82 runs: from 10 s (24 atoms, 50 k-points) to 3.0 min (40 atoms, 105 k-points) on 16 vCPUs, summing to 45 min.", "phono3py and FourPhonon, phonon Boltzmann transport with three-phonon scattering and randomly sampled four-phonon processes, after a fit of force constants to given forces (8 atoms, 1,445 three-phonon q-points): 2.2 min on 16 vCPUs (Intel Xeon).", "Together these used 12 vCPU-hours."]}}